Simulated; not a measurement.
{"formula": "LaMn4O(BO3)3", "space_group": "Cm", "property": "band gap", "method": {"name": "HSE06, without phonons or spin–orbit coupling", "program": "dft", "known_error": "In our tests on eight chalcogenides of divalent manganese, HSE06 missed the measured gap by 0.3 eV on average, and was about 1 eV too narrow in the one oxide."}, "notes": ["Excitations within a partly filled d shell can absorb light far below this gap.", "Coordinates of k are in the reciprocal axes of the conventional cell.", "The remaining notes are on the crystal's structure and ground state.", "r²SCAN+U can choose the wrong magnetic order, or give one to a crystal that really has none."], "structure": {"cell": {"a": 7.816, "b": 15.512, "c": 3.447, "beta": 100.25}, "sites": [["La", "2a", -0.0022, 0, -0.0017], ["Mn", "4b", 0.1557, 0.3845, 0.3476], ["Mn", "4b", 0.2968, 0.1783, 0.6775], ["B", "2a", 0.3994, 0, 0.7248], ["B", "4b", 0.4762, 0.3011, 0.1058], ["O", "2a", 0.2223, 0, 0.6032], ["O", "2a", 0.799, 0, 0.4152], ["O", "4b", 0.129, 0.1532, 0.1115], ["O", "4b", 0.3212, 0.3353, 0.9133], ["O", "4b", 0.478, 0.2235, 0.2974], ["O", "4b", 0.4852, 0.0776, 0.7835]], "relaxed_in": "r²SCAN+U (U = 1.7 eV on Mn)", "starting_structure": "a calculated one from the Open Quantum Materials Database"}, "values": {"band_gap_eV": 3.85, "gap_type": "indirect", "valence_top_at": "zone-boundary point k = (0, 0, 0.5)", "conduction_bottom_at": "Γ", "least_direct_gap_eV": 4.05, "least_direct_gap_at": "Γ", "sizes_of_the_largest_moments_within_atomic_spheres_μB": {"Mn": 4.25}}, "ground_state": {"method": "r²SCAN+U", "program": "dft", "energy_above_hull_meV_per_atom": 40, "band_gap_eV": 2.91, "magnetic_order": "antiferromagnetic"}, "run_times": {"this_property": ["HSE06 single point with band energies (18 atoms, 45 k-points, bands at 5 k-points, spin-polarised): 96 s on 16 vCPUs (AMD EPYC)."]}}